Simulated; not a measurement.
{"formula": "Ca6Bi3P", "space_group": "P2_1/c", "property": "electric field gradients and quadrupole couplings", "method": {"name": "r²SCAN+rVV10", "program": "dft", "known_error": "In our tests on 74 crystals, 83 quadrupole couplings of various elements lay typically 10% from the measured ones, and within 25% four times in five, though small ones can be far off."}, "notes": ["The gradients are for atoms at rest. Vzz is the tensor's principal value of largest size. A coupling is the size of eQVzz/h, for the isotope's tabulated quadrupole moment Q (Stone, IAEA, INDC(NDS)-0833, 2021, and for Bi arXiv:2503.19488). A site's number counts its element's sites in the structure's order. The gradients are calculated with harder PAW data than usual, which can change the gradients at elements other than Bi by about a tenth.", "Spin–orbit coupling is left out, which can move the gradients at and beside Bi. In our tests it moved some heavy elements' by next to nothing, and Bi's in Bi₂Se₃ by over half.", "The remaining notes are on the crystal's structure and ground state.", "Without spin–orbit coupling, the gap in r²SCAN+rVV10 of a compound of Pb, Bi or Po can be far wider than the real one, as it is in PbTe and Bi₂Te₃.", "With spin–orbit coupling a gap in r²SCAN+rVV10 is usually too narrow, so it needn't be nearer the real one than the gap without."], "caution": "Some of these results are doubtful; see the notes after them.", "values": {"sites": {"Ca1": {"Vzz_1e21_V_per_m2": -3.78, "asymmetry": 0.46, "isotope": "43Ca", "quadrupole_coupling_size_MHz": 3.73, "highest_NQR_line_MHz": 0.782}, "Ca2": {"Vzz_1e21_V_per_m2": -3.77, "asymmetry": 0.48, "isotope": "43Ca", "quadrupole_coupling_size_MHz": 3.71, "highest_NQR_line_MHz": 0.777}, "Ca3": {"Vzz_1e21_V_per_m2": 3.54, "asymmetry": 0.62, "isotope": "43Ca", "quadrupole_coupling_size_MHz": 3.5, "highest_NQR_line_MHz": 0.719}, "Bi1": {"Vzz_1e21_V_per_m2": 17.7, "asymmetry": 0.8, "Vzz_axis": "at 52° to its shortest bond (to Ca)", "isotope": "209Bi", "quadrupole_coupling_size_MHz": 180, "highest_NQR_line_MHz": 28.5}, "Bi2": {"Vzz_1e21_V_per_m2": -12.5, "asymmetry": 0.67, "Vzz_axis": "at 19° to its shortest bond (to Ca)", "isotope": "209Bi", "quadrupole_coupling_size_MHz": 128, "highest_NQR_line_MHz": 20.5}, "P": {"Vzz_1e21_V_per_m2": 1.5, "asymmetry": 0.99}}}, "structure": {"cell": {"a": 7.652, "b": 8.163, "c": 13.199, "beta": 124.89}, "sites": [["Ca", "4e", 0.1391, 0.1793, 0.4401], ["Ca", "4e", 0.2536, 0.7052, 0.4292], ["Ca", "4e", 0.3974, 0.0657, 0.2618], ["Bi", "2a", 0, 0, 0], ["Bi", "4e", 0.2239, 0.0745, 0.7472], ["P", "2d", 0.5, 0, 0.5]], "relaxed_in": "r²SCAN+rVV10", "starting_structure": "a calculated one from the Alexandria database"}, "ground_state": {"method": "r²SCAN+rVV10", "program": "dft", "energy_above_hull_meV_per_atom": 63, "magnetic_order": "none"}, "notes_on_the_results": {"notes": ["By Löwdin's projections, Bi1's p orbital along the axis of Vzz holds 1.44 electrons, and the two across it 1.45 each on average; Bi2's p orbital along the axis of Vzz holds 1.44 electrons, and the two across it 1.43 each on average. These counts move charge from anions to cations, so they compare only between sites with like neighbours, and to about 0.03 electron. In our tests an imbalance of under 0.2 electron followed the gradient poorly.", "Where the asymmetry is near 1, Vzz's sign and axis say little."]}, "run_times": {"this_property": ["r²SCAN+rVV10 single point with electric field gradients (20 atoms, 60 k-points, 800 eV cutoff): 44 s on 16 vCPUs (AMD EPYC).", "r²SCAN+rVV10 single point (20 atoms, 60 k-points): 25 s on 16 vCPUs (AMD EPYC).", "Together these used 18 vCPU-minutes."]}}